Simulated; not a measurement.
{"material": "amorphous SiO₂/largely crystalline HfO₂ with an oxide layer of 75% Al and 25% Ho", "family": "dipole layers between amorphous silica and largely crystalline hafnia", "design": {"dopant": "Al", "codopant": "Ho", "share": 25}, "added_cations_1e14_per_cm2": {"Al": 5.44, "Ho": 1.81}, "method": "Learned potentials made this structure. NEP89 quenched the two films, and PET-MAD relaxed them, and then, with every mass set to 25 u, melted the middle of the stack at 5000 K, held it at 3200 K for 4.5 ps, cooled it to 1400 K in 9 ps and then to 100 K, and relaxed it. r²SCAN in our DFT code at 500 eV (PAW, Γ point, dipole correction) then relaxed it for up to 12 steps, towards 0.12 eV/Å. Atoms tagged 0 stayed where the potentials put them, and those tagged 2 moved as one body. The undoped stacks' and crystalline oxides' values were calculated beforehand in our DFT code, with the same PAW files. A threshold shift is the vacuum step of a blank, which is the same stack with a layer of HfO₂, less this stack's. The learned potential is poor for open 4f shells, so it melted Y in place of Ho, and only the DFT relaxation tells the two apart. There Ho is trivalent, with its 4f electrons held in the core, so their levels are left out of the gap.", "check_against_measurements": "This method missed its check: for six elements, differences between mean shifts were 0.32 V off, where 0.25 was allowed and predicting no change gives 0.44. That supports a large change's direction, and not its size. The other quantities are unchecked. Measured with Al alone, in other stacks: +40 mV for each 10¹⁴/cm² (Suarez-Segovia et al., IEEE Electron Device Letters), and +0.12 V for 0.56 nm of its oxide (Zheng et al., IEEE Transactions on Electron Devices, 2022). No measured shift was compared for Ho.", "limits": "There is no silicon channel, gate metal or fixed charge, and the layer was put at the interface by hand. The potentials have no explicit long-range electrostatics. PET-MAD's energies favour large dipoles more than r²SCAN's do, so it probably exaggerates differences between layers. The slab's free faces can set its gap. The melt's height is fixed by an assumed volume for each oxide, which the added thickness mostly repeats.", "note": "This is one small glass. Its step scatters from glass to glass by 0.6 to 1.2 V, depending on the layer, so only the mean of many is a prediction. A state's shares are as our DFT code divides it among the atoms, and another division would give other shares.", "caution": "Some of these results are doubtful; see the notes after them.", "zero_of_the_shifts": "The blank only adds HfO₂ to HfO₂, which should shift nothing, yet its vacuum step lies 0.26 ± 0.05 V from that of the stack with no layer, for an unknown cause. So the zero of these shifts is unsure by about that much, and those from the blank were mostly more negative than the measured ones.", "threshold_shift_of_all_cells_V": {"mean": 0.084, "standard_error": 0.072, "cells": 127, "mean_from_the_stack_with_no_layer": 0.348}, "r2SCAN": {"vacuum_step_hafnia_less_silica_eV": -2.16, "slab_gap_eV": 3.337, "highest_filled_state_shares": {"O": 0.93, "Si": 0.01, "Hf": 0.01, "Al": 0.02, "Ho": 0.04}, "lowest_empty_state_shares": {"O": 0.39, "Si": 0.0, "Hf": 0.6, "Al": 0.0, "Ho": 0.0}, "threshold_shift_V": 0.516, "largest_force_left_eV_per_angstrom": 0.082, "dopants": {"Al": {"effective_coordination_number": 4.51, "oxygen_bond_angstrom": 1.831, "share_of_its_oxygens_on_Si": 0.29, "share_of_its_oxygens_on_Hf": 0.62}, "Ho": {"effective_coordination_number": 4.87, "oxygen_bond_angstrom": 2.23, "share_of_its_oxygens_on_Si": 0.18, "share_of_its_oxygens_on_Hf": 0.91}}, "Si_O_Si_bridges": 42, "oxygens_on_one_Si": 12, "O_O_bonds": 0}, "structure_from_the_learned_potentials": {"cell_angstrom": [10.5, 10.5, 29.0], "elements": "O O O O O O Si Si Si O O O Si O Si Si Si Si O O O O O Si O O O Si O O Si O O O Si O O O Si O O Si O O O O O Si Si O Si O O O O O Si O O Si O Si O Si Si Si O O Si O O O O Hf Hf O Hf Hf O O Hf O O O Hf O O O O O O O Hf O Hf O O O O O Hf Hf O O O Hf Hf Hf O Hf O Hf O O O Hf O Hf O O O O O Hf O O O O O Hf O O Hf O Hf O O O Hf O O Hf Hf O Al O O Al O O Ho Ho O O O O Al O Al Al O O O Al", "tags": "11001100000011010001100001110101101101101100000100001011100001010101011112222112122221212122212121222122211211112112121221211112221211111111221211111111111111111111", "positions_angstrom": [[1.028, 4.174, 10.763], [3.438, 5.886, 11.191], [2.245, 6.961, 6.199], [9.739, 0.756, 5.413], [0.624, 1.495, 11.398], [6.716, 10.115, 10.634], [4.377, 3.445, 6.981], [8.325, 4.834, 6.761], [2.793, 5.748, 7.128], [3.972, 4.904, 6.349], [1.731, 2.239, 9.051], [9.006, 8.667, 5.741], [8.31, 1.399, 13.409], [5.237, 6.708, 13.066], [6.05, 4.673, 8.989], [7.577, 9.665, 11.928], [5.438, 9.182, 6.817], [8.047, 7.608, 6.538], [8.058, 1.578, 7.184], [3.012, 2.462, 11.293], [4.341, 8.003, 10.742], [2.16, 9.079, 7.95], [0.265, 2.458, 6.989], [9.608, 6.411, 8.772], [4.755, 3.789, 8.541], [7.025, 3.688, 9.932], [1.394, 1.209, 16.612], [10.013, 0.528, 10.588], [3.973, 8.956, 6.142], [7.712, 2.069, 12.054], [6.451, 1.424, 7.061], [9.071, 1.707, 9.898], [1.869, 2.479, 13.989], [10.213, 9.863, 7.62], [10.282, 5.04, 11.393], [9.122, 3.936, 11.463], [1.187, 9.284, 5.542], [5.634, 6.051, 9.631], [3.713, 1.075, 11.753], [9.506, 5.06, 7.874], [9.663, 6.118, 10.332], [5.322, 5.185, 18.665], [5.422, 9.258, 8.46], [1.712, 4.614, 7.6], [3.032, 2.526, 6.867], [6.487, 8.022, 6.411], [5.645, 2.652, 6.349], [4.116, 6.624, 9.878], [9.346, 2.083, 6.323], [3.34, 6.514, 8.44], [2.411, 8.58, 6.414], [6.914, 4.845, 7.608], [7.438, 8.166, 12.371], [8.411, 7.38, 8.147], [0.421, 9.848, 9.914], [9.111, 10.176, 11.623], [1.592, 2.678, 10.62], [0.404, 7.352, 8.543], [8.251, 6.157, 5.824], [1.647, 2.975, 7.622], [6.047, 0.08, 6.258], [3.964, 7.149, 12.18], [5.942, 1.275, 8.594], [8.184, 2.872, 10.734], [10.173, 9.781, 5.999], [5.556, 10.473, 9.551], [8.738, 3.546, 5.84], [4.232, 0.338, 10.398], [0.667, 8.96, 8.564], [7.53, 2.118, 14.656], [2.882, 7.942, 13.026], [2.65, 0.18, 12.631], [8.187, 6.469, 14.468], [1.944, 4.418, 22.055], [8.941, 4.412, 22.061], [0.192, 0.277, 21.763], [0.197, 7.002, 23.156], [7.419, 3.256, 19.35], [5.454, 9.122, 19.985], [7.195, 5.528, 21.776], [8.897, 2.854, 16.208], [7.195, 0.278, 21.77], [5.446, 5.858, 23.587], [0.176, 2.999, 21.572], [3.693, 1.749, 23.156], [9.308, 9.234, 15.567], [1.942, 0.609, 23.573], [7.12, 8.819, 17.641], [5.441, 3.046, 23.54], [1.999, 9.491, 19.894], [1.952, 8.302, 23.519], [3.711, 8.251, 21.568], [0.188, 1.75, 23.155], [10.444, 6.75, 15.664], [3.702, 7.004, 23.156], [7.15, 3.046, 17.262], [8.948, 8.299, 23.533], [9.027, 4.314, 19.981], [1.948, 5.862, 23.579], [1.936, 3.049, 23.522], [5.447, 9.664, 22.051], [0.187, 8.348, 19.159], [8.944, 0.604, 23.581], [3.696, 0.278, 21.761], [5.452, 8.3, 23.531], [8.501, 7.697, 16.184], [5.643, 1.225, 14.442], [5.447, 4.413, 22.064], [3.846, 1.73, 18.005], [3.43, 3.089, 19.476], [1.891, 4.251, 19.889], [7.902, 0.226, 18.294], [5.438, 0.604, 23.579], [2.347, 5.182, 16.044], [1.874, 7.242, 18.513], [7.191, 1.75, 23.163], [7.314, 0.037, 13.352], [8.943, 9.663, 22.054], [4.775, 2.497, 15.673], [8.95, 5.856, 23.585], [3.701, 3.0, 21.575], [4.862, 6.692, 18.979], [3.699, 5.526, 21.771], [2.259, 0.332, 18.137], [3.822, 9.471, 17.882], [6.371, 1.447, 18.913], [9.57, 4.081, 14.928], [8.934, 3.047, 23.539], [7.189, 2.997, 21.578], [1.945, 9.668, 22.048], [8.885, 9.487, 19.745], [0.193, 5.525, 21.77], [3.702, 8.272, 19.484], [5.392, 4.089, 19.976], [0.096, 3.049, 19.402], [8.906, 1.813, 19.353], [4.432, 10.074, 14.635], [10.283, 3.475, 17.544], [5.103, 9.087, 16.246], [9.279, 7.328, 18.203], [0.191, 8.249, 21.57], [7.199, 7.004, 23.162], [1.793, 6.905, 16.452], [7.201, 8.248, 21.573], [2.807, 9.318, 14.083], [6.915, 5.353, 18.496], [9.842, 1.247, 13.828], [5.534, 1.952, 17.26], [0.641, 9.517, 17.602], [4.935, 1.537, 12.683], [7.202, 7.601, 19.415], [2.552, 3.054, 15.788], [3.158, 8.201, 15.698], [9.16, 0.883, 16.834], [6.46, 7.973, 15.311], [0.041, 5.735, 12.787], [0.098, 10.403, 16.013], [1.764, 1.763, 19.463], [1.14, 1.036, 13.413], [6.768, 7.231, 13.674], [6.09, 0.4, 16.497], [4.241, 4.276, 17.906], [1.253, 10.094, 14.594], [9.79, 5.682, 14.342]]}, "structure_after_r2SCAN": {"cell_angstrom": [10.5, 10.5, 29.0], "elements": "O O O O O O Si Si Si O O O Si O Si Si Si Si O O O O O Si O O O Si O O Si O O O Si O O O Si O O Si O O O O O Si Si O Si O O O O O Si O O Si O Si O Si Si Si O O Si O O O O Hf Hf O Hf Hf O O Hf O O O Hf O O O O O O O Hf O Hf O O O O O Hf Hf O O O Hf Hf Hf O Hf O Hf O O O Hf O Hf O O O O O Hf O O O O O Hf O O Hf O Hf O O O Hf O O Hf Hf O Al O O Al O O Ho Ho O O O O Al O Al Al O O O Al", "tags": "11001100000011010001100001110101101101101100000100001011100001010101011112222112122221212122212121222122211211112112121221211112221211111111221211111111111111111111", "positions_angstrom": [[0.974, 4.175, 10.748], [3.33, 5.855, 11.133], [2.245, 6.961, 6.199], [9.739, 0.756, 5.413], [0.534, 1.489, 11.389], [6.63, 10.163, 10.628], [4.377, 3.445, 6.981], [8.325, 4.834, 6.761], [2.793, 5.748, 7.128], [3.972, 4.904, 6.349], [1.731, 2.239, 9.051], [9.006, 8.667, 5.741], [8.182, 1.376, 13.387], [5.034, 6.664, 13.049], [6.05, 4.673, 8.989], [7.484, 9.655, 11.891], [5.438, 9.182, 6.817], [8.047, 7.608, 6.538], [8.058, 1.578, 7.184], [2.948, 2.46, 11.266], [4.261, 7.978, 10.742], [2.16, 9.079, 7.95], [0.265, 2.458, 6.989], [9.608, 6.411, 8.772], [4.755, 3.789, 8.541], [7.01, 3.681, 9.922], [1.033, 1.395, 16.357], [9.946, 0.501, 10.557], [3.973, 8.956, 6.142], [7.698, 2.029, 11.998], [6.451, 1.424, 7.061], [9.04, 1.692, 9.85], [1.712, 2.513, 13.789], [10.213, 9.863, 7.62], [10.232, 5.037, 11.383], [9.089, 3.918, 11.448], [1.187, 9.284, 5.542], [5.613, 6.033, 9.662], [3.629, 1.045, 11.648], [9.506, 5.06, 7.874], [9.62, 6.117, 10.328], [4.949, 5.394, 18.421], [5.422, 9.258, 8.46], [1.712, 4.614, 7.6], [3.032, 2.526, 6.867], [6.487, 8.022, 6.411], [5.645, 2.652, 6.349], [4.09, 6.6, 9.872], [9.346, 2.083, 6.323], [3.34, 6.514, 8.44], [2.411, 8.58, 6.414], [6.914, 4.845, 7.608], [7.273, 8.15, 12.28], [8.411, 7.38, 8.147], [0.398, 9.844, 9.915], [9.031, 10.141, 11.581], [1.528, 2.68, 10.607], [0.404, 7.352, 8.543], [8.251, 6.157, 5.824], [1.647, 2.975, 7.622], [6.047, 0.08, 6.258], [3.792, 7.122, 12.136], [5.942, 1.275, 8.594], [8.166, 2.857, 10.697], [10.173, 9.781, 5.999], [5.5, 10.488, 9.518], [8.738, 3.546, 5.84], [4.119, 0.316, 10.285], [0.667, 8.96, 8.564], [7.324, 2.156, 14.54], [2.678, 7.917, 12.939], [2.562, 0.165, 12.536], [7.96, 6.475, 14.372], [1.547, 4.608, 21.836], [8.544, 4.601, 21.843], [-0.205, 0.466, 21.545], [-0.2, 7.191, 22.938], [7.026, 3.444, 19.144], [5.086, 9.301, 19.768], [6.798, 5.716, 21.558], [8.596, 2.992, 16.076], [6.798, 0.467, 21.552], [5.049, 6.047, 23.369], [-0.221, 3.188, 21.354], [3.296, 1.938, 22.938], [9.012, 9.326, 15.386], [1.545, 0.798, 23.355], [6.765, 8.945, 17.458], [5.044, 3.236, 23.322], [1.618, 9.686, 19.684], [1.555, 8.491, 23.301], [3.314, 8.44, 21.349], [-0.209, 1.939, 22.937], [10.172, 6.841, 15.556], [3.305, 7.193, 22.937], [6.804, 3.189, 17.071], [8.551, 8.488, 23.315], [8.633, 4.503, 19.78], [1.551, 6.051, 23.361], [1.538, 3.238, 23.304], [5.05, 9.853, 21.833], [-0.17, 8.538, 18.949], [8.547, 0.793, 23.362], [3.299, 0.467, 21.543], [5.055, 8.489, 23.312], [8.232, 7.788, 16.032], [5.456, 1.263, 14.337], [5.05, 4.602, 21.845], [3.462, 1.937, 17.771], [3.041, 3.304, 19.24], [1.5, 4.448, 19.678], [7.505, 0.406, 18.081], [5.041, 0.793, 23.36], [2.006, 5.251, 15.857], [1.517, 7.411, 18.32], [6.794, 1.939, 22.945], [7.207, 0.017, 13.312], [8.546, 9.852, 21.836], [4.508, 2.569, 15.466], [8.553, 6.046, 23.366], [3.304, 3.188, 21.356], [4.498, 6.921, 18.678], [3.302, 5.715, 21.553], [1.868, 0.523, 17.902], [3.45, 9.691, 17.675], [5.963, 1.656, 18.768], [9.328, 4.101, 14.729], [8.537, 3.236, 23.32], [6.792, 3.186, 21.36], [1.548, 9.857, 21.829], [8.491, 9.66, 19.535], [-0.204, 5.714, 21.552], [3.326, 8.482, 19.259], [4.983, 4.334, 19.759], [-0.292, 3.234, 19.209], [8.519, 2.002, 19.133], [4.264, 10.099, 14.526], [9.926, 3.721, 17.38], [4.871, 9.127, 16.157], [8.917, 7.476, 18.058], [-0.206, 8.438, 21.352], [6.802, 7.193, 22.944], [1.536, 6.984, 16.284], [6.804, 8.437, 21.354], [2.655, 9.324, 13.957], [6.546, 5.543, 18.28], [9.701, 1.185, 13.908], [5.184, 2.089, 17.099], [0.273, 9.714, 17.408], [4.895, 1.482, 12.526], [6.846, 7.776, 19.222], [2.322, 3.153, 15.579], [3.005, 8.204, 15.586], [8.818, 1.01, 16.668], [6.231, 8.039, 15.169], [-0.032, 5.763, 12.768], [-0.244, 10.574, 15.716], [1.375, 1.963, 19.221], [1.03, 1.031, 13.295], [6.561, 7.236, 13.578], [5.826, 0.523, 16.423], [3.867, 4.476, 17.674], [1.102, 10.095, 14.468], [9.578, 5.73, 14.249]]}, "notes_on_the_results": {"known_limit": "Where our DFT code holds a lanthanide's 4f shell in the core, it uses pslibrary's PAW files with an added f projector. That projector was set by agreement with VASP, so a repeat in VASP isn't wholly independent. "}, "run_times": ["melt and quench of 2 cells with the learned potential PET-MAD, 64 runs (164 atoms): 3,241 to 6,886 s each on 4 vCPUs (AMD EPYC, Intel Xeon).", "r²SCAN relaxation in our DFT code, 128 runs (164 atoms): 120 to 968 s each on 16 vCPUs (AMD EPYC, Intel Xeon).", "HSE06 single point in our DFT code, 4 runs (164 atoms): 566 to 756 s each on 16 vCPUs (AMD EPYC, Intel Xeon)."]}